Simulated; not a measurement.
{"formula": "MgCdS2", "space_group": "P-4m2", "property": "Bader charges", "method": {"name": "r²SCAN, with Bader's analysis of the density", "program": "our DFT code", "known_error": "In our tests on over 100 crystals, our DFT code's and VASP's mean charges of an element differed by 0.01 e in the median, and by about 0.3 e at most, in perchlorates, where our DFT code's match a calculation with all the electrons."}, "notes": ["Sites are numbered by element in the order of the structure's list, and are given only where an element's atoms differ by 0.05 e or more.", "A Bader charge is not an oxidation state: in a salt it's usually smaller, and in an alloy it also counts how the atoms share the space.", "Our own script averages the atoms' charges, and gives any maximum of the density on a bond between two like atoms of a non-metal or metalloid to those atoms.", "The remaining notes are on the crystal's structure and ground state.", "The gap in r²SCAN is typically 20 to 30% too narrow, by our tests."], "structure": {"cell": {"a": 4.084, "c": 11.513}, "sites": [["Mg", "2g", 0, 0.5, 0.1194], ["Cd", "2g", 0, 0.5, 0.6309], ["S", "1a", 0, 0, 0], ["S", "1d", 0, 0, 0.5], ["S", "2f", 0.5, 0.5, 0.2376]], "relaxed_in": "r²SCAN", "starting_structure": "a calculated one from the Alexandria database"}, "values": {"mean_charges_e": {"Mg": 1.68, "Cd": 0.94, "S": -1.31}, "charges_of_unlike_sites_e": {"S1": -1.67, "S2": -0.94, "S3": -1.31}, "mean_basin_volumes_Å3": {"Mg": 6.4, "Cd": 20.6, "S": 34.5}}, "ground_state": {"method": "r²SCAN", "program": "our DFT code", "energy_above_hull_meV_per_atom": 19, "magnetic_order": "none"}, "run_times": {"this_property": ["Our DFT code, r²SCAN single point with Bader charges (8 atoms, 196 k-points): 11 s on 4 vCPUs (AMD EPYC)."]}}